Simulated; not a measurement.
{"formula": "KSi2P3", "space_group": "C2/c", "property": "relaxed structure and ground state", "method": {"name": "AM05", "program": "VASP 6.6.1", "in_general": "The crystal is relaxed with density functional theory in VASP, a plane-wave PAW code, using AM05, a GGA functional, with spin. DFT starts from a learned potential's guess (PET-MAD or PET-OMat) where that lies near the starting structure, and from the starting structure too where the guess goes far. A few collinear magnetic orders are tried wherever a moment survives, and the relaxation keeps the starting symmetry unless such an order lowers it. All this is at 0 K, for perfectly ordered crystals, without zero-point energy, spin–orbit coupling, a Hubbard U or long-range dispersion forces. VASP gives the energies, forces and stresses, and our own optimiser moves the atoms and the cell, with the stress corrected for the finite cutoff."}, "values": {"volume_Å3_per_atom": 22.5, "density_g_per_cm3": 2.31, "formation_energy_eV_per_atom": -0.359, "band_gap_eV": 0.95, "least_direct_gap_eV": 1.05, "magnetic_order": "none"}, "structure": {"cell": {"a": 10.129, "b": 10.128, "c": 21.211, "beta": 96.85}, "sites": [["K", "8f", 0.0788, 0.1878, 0.0666], ["K", "8f", 0.1706, 0.4372, 0.4333], ["Si", "4e", 0, 0.0609, 0.25], ["Si", "4e", 0, 0.5641, 0.25], ["Si", "8f", 0.0307, 0.1875, 0.8725], ["Si", "8f", 0.2194, 0.4376, 0.6278], ["Si", "8f", 0.2485, 0.1875, 0.75], ["P", "8f", 0.0788, 0.3128, 0.5647], ["P", "8f", 0.1002, 0.429, 0.1847], ["P", "8f", 0.1172, 0.0538, 0.6838], ["P", "8f", 0.1329, 0.1959, 0.3154], ["P", "8f", 0.1503, 0.3213, 0.8161], ["P", "8f", 0.1715, 0.0624, 0.9354]], "relaxed_in": "AM05", "starting_structure": "a measured one from the Crystallography Open Database", "before_relaxation": {"space_group": "C2/c", "cell": {"a": 10.133, "b": 10.138, "c": 21.118, "beta": 96.88}, "sites": [["K", "8f", 0.079, 0.1879, 0.067], ["K", "8f", 0.1706, 0.4373, 0.433], ["Si", "4e", 0, 0.061, 0.25], ["Si", "4e", 0, 0.564, 0.25], ["Si", "8f", 0.031, 0.1875, 0.8736], ["Si", "8f", 0.2192, 0.4375, 0.6266], ["Si", "8f", 0.2484, 0.1877, 0.75], ["P", "8f", 0.0787, 0.3125, 0.5639], ["P", "8f", 0.1013, 0.4301, 0.1847], ["P", "8f", 0.1156, 0.0556, 0.6838], ["P", "8f", 0.134, 0.1953, 0.3153], ["P", "8f", 0.1488, 0.3195, 0.8164], ["P", "8f", 0.1718, 0.0623, 0.9361]]}}, "measured": ["Measured at an unlisted temperature: a = 10.133 Å, b = 10.138 Å, c = 21.118 Å and β = 96.88° (Feng et al., Journal of Solid State Chemistry, 2013; COD 1562574). The relaxed volume is 0.3% larger. In the measured cell, the relaxed fractional coordinates put every atom within 0.03 Å of its measured place."], "notes_on_the_results": {"notes": ["Relaxed KSi₂P₃: space group C2/c, 48 atoms in the primitive cell, 22.50 Å³ per atom, 2.31 g/cm³", "Neighbours: K1 and K2 have 8 P at 3.29 to 3.58 Å and 2 K at 3.57 to 3.59 Å. Si1, Si2 and Si5 have 4 P at 2.26 to 2.27 Å [SiP₄ tetrahedron, angles 104 to 118°]. Si3 and Si4 have 4 P at 2.23 to 2.26 Å [SiP₄ tetrahedron, angles 107 to 116°]. P1 and P6 have 2 Si at 2.23 Å (107° apart) and 4 K at 3.29 to 3.58 Å. P2, P3, P4 and P5 have 3 Si at 2.25 to 2.27 Å and 2 K at 3.47 to 3.49 Å. The shortest Si–Si distance is 3.56 Å.", "Formation energy: −0.359 eV per atom, from bcc K (space group Im-3m), Si (space group Fd-3m) and black P (space group Cmce; measured enthalpies usually start from red P or else from white P, which lies higher).", "Magnetism: no moments survive from a start with parallel spins.", "Band gap (AM05): 0.95 eV, indirect, from a point near k = (0.3, 0.28, 0.08) to Γ. At their nearest, the two edges' k-points lie 0.26 Å⁻¹ apart. The least direct gap is 1.05 eV, at Γ. Here k is in the reciprocal axes of the conventional cell."]}, "run_times": {"this_calculation": ["The learned potential PET-MAD, first guess at the structure, which DFT may not use (48 atoms): 13 s on 4 vCPUs (AMD EPYC).", "VASP, AM05 single point, 2 runs (48 atoms): 3.6 min (18 k-points) and 39 min (9 k-points, spin-polarised, light settings) on 32 vCPUs (AMD EPYC).", "The learned potential PET-OMat, finite-difference Hessian to precondition DFT's relaxation (48 atoms): 16 s on 4 vCPUs (Intel Xeon).", "VASP, AM05 relaxation (48 atoms, 15 k-points, 3 steps): 8.5 min on 32 vCPUs (AMD EPYC).", "VASP, AM05 single point with band energies (48 atoms, 18 k-points, bands at 97 k-points): 21 min on 32 vCPUs (AMD EPYC).", "Together these used 38 vCPU-hours."]}}